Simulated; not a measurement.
{"formula": "Y3Zn2Al7", "space_group": "R-3m", "property": "optical response and colour of a metal", "method": {"name": "r²SCAN", "program": "dft", "known_error": "In our tests on 21 metals, its reflectance near 633 nm missed the measured one by 4 percentage points in the median, but by 19 to 28 in copper, TiN and AuAl₂, and in an earlier test by 38 in VN."}, "notes": ["The spectrum is that of independent particles, without local fields or spin–orbit coupling. The free electrons' damping isn't calculated, but taken as 0.1 eV. The transitions between bands are smeared by 0.1 eV, and their lifetimes, which would smooth peaks and dips, are left out.", "A reflectance is a flat surface's at normal incidence, and the colour is that of its mirror reflection in daylight. They and ε are means over polarisations. The film is free-standing and has that mean ε, and the sunlight is AM1.5G. The sphere is far smaller than the wavelength, and a value for a range is a mean over photon energy. The dip is the lowest clear local minimum from 390 to 750 nm, and its place is only rough.", "The lowest plasmon is taken as the first energy at which ε₁ rises through zero with an ε₂ under 2, or under 5 if that zero is sharp. The strongest peak of energy loss can lie far higher. Over 8 eV ε₁ often grazes zero, so the plasmon can be many eV wide, and another zero could have counted. Its energy hasn't been tested against measurement."], "structure": {"cell": {"a": 5.519, "c": 25.744}, "sites": [["Y", "3a", 0, 0, 0], ["Y", "6c", 0, 0, 0.1412], ["Zn", "6c", 0, 0, 0.3351], ["Al", "3b", 0, 0, 0.5], ["Al", "18h", 0.1637, 0.8363, 0.252]], "relaxed_in": "r²SCAN", "starting_structure": "a calculated one from the Alexandria database"}, "values": {"unscreened_plasma_energy_of_free_electrons_eV": 3.13, "polarisation_of_plasmon_and_onset": "none, as they are those of the mean ε", "lowest_plasmon_eV": 14.37, "interband_onset_eV": null, "reflectance_percent": {"450 nm": 61, "550 nm": 63, "633 nm": 64, "650 nm": 64}, "permittivity_at_633_nm": {"ε1": -4.6, "ε2": 32}, "dip_in_reflectance": {"wavelength_nm": 400, "reflectance_percent": 59}, "interband_ε2": {"0.5 eV": 65, "0.75 eV": 53, "1 eV": 49, "1.25 eV": 46, "1.5 eV": 44, "2 eV": 31, "3 eV": 18, "5 eV": 6.7}, "plasmonic_quality_−ε1/ε2_at_633_nm": 0.14, "colour_CIELAB": {"L*": 83, "a*": 0, "b*": 1, "C*": 1}, "sunlight_absorbed_by_an_opaque_piece_percent": 36, "daylight_through_a_10_nm_film_percent": 15, "width_of_hyperbolic_range_eV": 0.0, "absorption_of_a_small_sphere_in_water_um2_per_um3": {"400 to 700 nm": 11, "700 to 1350 nm": 3.2}, "mean_interband_ε2_from_800_to_2500_nm": 51}, "ground_state": {"method": "r²SCAN", "program": "dft", "energy_above_hull_meV_per_atom": 30, "magnetic_order": "none"}, "notes_on_the_results": {"notes": ["The free electrons' plasma energy is 3.13 eV (3.1 across c and 3.2 along c). The mean ε₁ first rises through zero at 0.52 eV, but with an ε₂ of 71 that is too damped to count as a plasmon. The lowest zero that is sharp, or has little loss, is the plasmon at 14.37 eV.", "The mean ε₂ of the transitions between bands is already over 1 at 0.3 eV, the lowest energy that is looked at, so no onset is given. A clear window, in which it stays under 1 just above the plasmon, is looked for only where the plasmon lies under 5 eV.", "The absorption of a small sphere of it in water has no strong, clear peak between 0.5 and 5 eV, but rises to 63 μm² per μm³ by 5 eV. The sphere's plasmon needs ε₁ near −3.5 and a small ε₂.", "From 0.70 eV to 0.78 eV, ε₁ is negative for one polarisation and positive for another, and that is the widest of several such stretches. But to count as hyperbolic it has to be larger in size than ε₂ in both, and no such range is 0.05 eV wide. Within that stretch it comes nearest at 0.76 eV, where ε is −1.8 + 56i across c and 12 + 50i along c."]}, "run_times": {"this_property": ["r²SCAN single point with independent-particle optics (12 atoms, 256 k-points, 121 bands, k·p interpolation between the k-points): 71 s on 4 vCPUs (AMD EPYC)."]}}